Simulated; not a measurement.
{"formula": "ScHf2Mn9", "space_group": "P1", "property": "relaxed structure and formation energy", "method": {"name": "r²SCAN", "program": "dft", "known_error": "On magnetic metals in our tests, it missed measured formation enthalpies by 0.08 eV per atom and volumes by 2% on average. Its competing phases and elements may have used any of our builds. Put on one zero, their energies agreed within 0.13 meV per atom in nine of ten, but about one magnetic run in fifty ended in another state."}, "notes": ["A learned potential took the relaxation's first steps, and DFT finished it. No distortion of lower symmetry was looked for, except any that an order of spins or orbitals brings, so the crystal may be unstable against one.", "The values with spin–orbit coupling rest on a further run, with no atom moved and the spins started along c. All the others leave it out.", "The hull is built from a list of measured and predicted phases of these elements, in the same method. Most of those were relaxed by a learned potential and then loosely by DFT, which in a few left the potential's cell as it was.", "In our tests the cohesive energies of 22 transition metals missed by 0.4 eV per atom on average, and a compound carries its elements' errors in proportion.", "The states at the Fermi level are averaged over about 0.1 eV.", "A label such as Hf1 counts that element's sites, in the structure's order.", "Our list of phases has no other structure of this formula, so none was compared.", "A non-collinear magnetic order, of which none was calculated, may be lower.", "r²SCAN can give a metal moments that are too large, or that the real one lacks, and can choose the wrong order.", "r²SCAN's large moments on Mn made several metals' volumes over 5% too large in our tests."], "structure": {"cell": {"a": 5.13, "b": 5.159, "c": 8.857, "alpha": 73.39, "beta": 74.04, "gamma": 60.58}, "sites": [["Sc", "1a", 0, 0, 0], ["Hf", "1a", 0.1107, 0.1426, 0.5631], ["Hf", "1a", 0.8281, 0.854, 0.426], ["Mn", "1a", 0.0496, 0.5812, 0.7425], ["Mn", "1a", 0.3483, 0.3393, 0.9972], ["Mn", "1a", 0.3872, 0.9194, 0.244], ["Mn", "1a", 0.3999, 0.4189, 0.2566], ["Mn", "1a", 0.4913, 0.4934, 0.5019], ["Mn", "1a", 0.5421, 0.0857, 0.7496], ["Mn", "1a", 0.5499, 0.6034, 0.7434], ["Mn", "1a", 0.6861, 0.6608, 0.0004], ["Mn", "1a", 0.9131, 0.4047, 0.2552]], "relaxed_in": "r²SCAN", "before_relaxation": {"source": "a calculated one from the Alexandria database", "space_group": "R-3m", "cell": {"a": 4.858, "c": 23.805}, "sites": [["Sc", "3a", 0, 0, 0], ["Hf", "6c", 0, 0, 0.1417], ["Mn", "3b", 0, 0, 0.5], ["Mn", "6c", 0, 0, 0.3383], ["Mn", "18h", 0.1611, 0.8389, 0.2506]]}}, "values": {"formation_energy_eV_per_atom": -0.079, "energy_above_hull_meV_per_atom": 56, "cohesive_energy_eV_per_atom": 3.9, "band_gap_eV": 0.0, "states_at_fermi_level_per_eV_per_atom": 0.7, "unenhanced_sommerfeld_coefficient_mJ_per_K2_per_mol_of_atoms": 1.65, "density_g_per_cm3": 7.71, "volume_Å3_per_atom": 16.09, "magnetic_order": "antiferromagnetic", "kind_of_order_is_decided_in_this_method": true, "net_moment_μB_per_formula_unit": 0.0, "formation_energy_with_spin_orbit_eV_per_atom": -0.08, "band_gap_with_spin_orbit_eV": 0.0, "states_at_fermi_level_with_spin_orbit_per_eV_per_atom": 0.7, "dimensions_of_bonding": 3, "is_polar": true, "nearest_neighbours_Å": {"Mn–Mn": 2.48, "Hf–Mn": 2.89, "Sc–Mn": 2.9}, "neighbours": {"Sc": "18 Mn at 2.90 to 3.46 Å and 2 Hf at 3.58 and 3.66 Å", "Hf1 and Hf2": "12 Mn at 2.89 to 3.13 Å, 3 Hf at 3.15 to 3.23 Å and 1 Sc at 3.58 to 3.66 Å", "Mn1, Mn3, Mn4, Mn6, Mn7 and Mn9": "7 Mn at 2.48 to 2.72 Å, 3 Hf at 2.89 to 3.12 Å and 2 Sc at 3.13 to 3.46 Å [icosahedron]", "Mn2 and Mn8": "9 Mn at 2.51 to 3.04 Å and 3 Sc at 2.90 to 3.07 Å", "Mn5": "6 Mn at 2.49 to 2.64 Å and 6 Hf at 2.90 to 3.13 Å [icosahedron]"}, "lowest_mixture_of_other_formulas": [{"formula": "HfMn2", "space_group": "P6_3/mmc", "share_of_atoms": 0.5, "formation_energy_eV_per_atom": -0.192, "structure_is_from": "the Materials Project"}, {"formula": "Sc6Mn23", "space_group": "Fm-3m", "share_of_atoms": 0.403, "formation_energy_eV_per_atom": -0.098, "structure_is_by_analogy": true}, {"formula": "Mn", "share_of_atoms": 0.097}], "energy_above_that_mixture_meV_per_atom": 56}, "notes_on_the_results": {"notes": ["The crystal's relaxation began in space group R-3m with 12 atoms in the primitive cell, and didn't keep that symmetry.", "The formation energy is relative to hcp Sc (ferromagnetic in r²SCAN, unlike the real metal; the moments lower that metal by about 40 meV per Sc atom), hcp Hf and antiferromagnetic δ-Mn (lower in r²SCAN than its usual form)."]}, "run_times": {"relaxation_and_ground_state": ["The learned potential PET-OMat, first guess at the structure, which DFT may not use (12 atoms): 6 s on 4 vCPUs (AMD EPYC).", "r²SCAN single point, 20 runs (12 atoms): from 14 s (256 k-points, light settings) to 1.7 min (256 k-points, spin-polarised, light settings) on 4 vCPUs (Intel Xeon), summing to 15 min.", "r²SCAN single point, 56 runs (spin-polarised): from 8 s to 2.9 min (both of those: 12 atoms, 256 k-points, light settings) on 16 vCPUs, summing to 37 min.", "r²SCAN relaxation (12 atoms, 256 k-points, spin-polarised, 9 steps): 2.0 min on 16 vCPUs (AMD EPYC).", "r²SCAN single point, 2 runs (12 atoms, 256 k-points, spin-polarised, light settings): 72 to 94 s each on 4 vCPUs (Intel Xeon).", "r²SCAN relaxation, 17 runs (spin-polarised): from 12 s (12 atoms, 196 k-points, 3 steps) to 6.5 min (24 atoms, 128 k-points, 11 steps) on 16 vCPUs, summing to 20 min.", "r²SCAN single point with band energies, 2 runs (24 atoms, 300 k-points, spin-polarised): 3.6 min (bands at 178 k-points) and 5.8 min (bands at 179 k-points) on 16 vCPUs.", "r²SCAN single point with density of states (24 atoms, 72 k-points, 576-point k-mesh for the density of states, spin-polarised): 2.8 min on 16 vCPUs (Intel Xeon).", "r²SCAN+SOC single point with density of states (24 atoms, 72 k-points, 576-point k-mesh for the density of states): 4.7 min on 16 vCPUs (AMD EPYC).", "Together these used 22 vCPU-hours."]}}